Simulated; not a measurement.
{"formula": "Sr6CaZr(BO3)6", "space_group": "R-3", "property": "Bader charges", "method": {"name": "r²SCAN, with Bader's analysis of the density", "program": "our DFT code", "known_error": "In our tests on over 100 crystals, our DFT code's and VASP's mean charges of an element differed by 0.01 e in the median, and by about 0.3 e at most, in perchlorates, where our DFT code's match a calculation with all the electrons."}, "notes": ["Sites are numbered by element in the order of the structure's list, and are given only where an element's atoms differ by 0.05 e or more.", "A Bader charge is not an oxidation state: in a salt it's usually smaller, and in an alloy it also counts how the atoms share the space.", "Our own script averages the atoms' charges, and gives any maximum of the density on a bond between two like atoms of a non-metal or metalloid to those atoms.", "The remaining notes are on the crystal's structure and ground state.", "The gap in r²SCAN is typically 20 to 30% too narrow, by our tests."], "values": {"mean_charges_e": {"Sr": 1.66, "Ca": 1.63, "Zr": 2.7, "B": 2.4, "O": -1.59}, "charges_of_unlike_sites_e": {"O1": -1.61, "O2": -1.61, "O3": -1.55}, "mean_basin_volumes_Å3": {"Sr": 16.7, "Ca": 11.8, "Zr": 9.8, "B": 1.6, "O": 15.4}}, "structure": {"cell": {"a": 12.3, "c": 9.351}, "sites": [["Sr", "18f", 0.0365, 0.4663, 0.3135], ["Ca", "3a", 0, 0, 0], ["Zr", "3b", 0, 0, 0.5], ["B", "18f", 0.0597, 0.1968, 0.2371], ["O", "18f", 0.0058, 0.2639, 0.1908], ["O", "18f", 0.0355, 0.8673, 0.153], ["O", "18f", 0.045, 0.16, 0.3818]], "relaxed_in": "r²SCAN", "starting_structure": "a calculated one from the Materials Cloud three-dimensional crystals database, as copied in the data set Massive Atomic Diversity"}, "ground_state": {"method": "r²SCAN", "program": "our DFT code", "energy_above_hull_meV_per_atom": 0, "magnetic_order": "none"}, "run_times": {"this_property": ["Our DFT code, r²SCAN single point with Bader charges (32 atoms, 100 k-points): 17 s on 16 vCPUs (AMD EPYC)."]}}